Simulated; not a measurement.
{"formula": "ZnMnP2O7", "space_group": "P2_1/c", "property": "effective masses", "method": {"name": "r²SCAN+U without spin–orbit coupling or phonons, as the bare bands' conductivity masses, averaged over each edge's carriers at 300 K", "program": "The DFT code and BoltzTraP2 26.3.1"}, "notes": ["A carrier's mass is the harmonic mean over directions.", "The distance to the next band is the least at one k-point, among the states within 0.1 eV of the edge.", "The moments are held in their order, which a real crystal may have lost at 300 K. Another order, even of nearly the same energy, can halve or double a heavy mass.", "These masses can depend strongly on the U, and with the same U two codes differed by a quarter in one of our tests. Real carriers in such a crystal may hop as small polarons, which are left out.", "Coordinates of k are in the reciprocal axes of the conventional cell.", "The remaining notes are on the crystal's structure and ground state.", "In our tests on oxides of divalent Mn or Ni, the gap in r²SCAN with a U was mostly too narrow, by up to 1.8 eV.", "r²SCAN+U can choose the wrong magnetic order, or give one to a crystal that really has none."], "caution": "Some of these results are doubtful; see the notes after them.", "structure": {"cell": {"a": 7.05, "b": 8.489, "c": 9.085, "beta": 112.68}, "sites": [["Zn", "4e", 0.1975, 0.0603, 0.3154], ["Mn", "4e", 0.2637, 0.068, 0.8946], ["P", "4e", 0.0315, 0.7199, 0.9682], ["P", "4e", 0.4356, 0.7362, 0.2549], ["O", "4e", 0.0115, 0.0887, 0.6547], ["O", "4e", 0.0445, 0.6182, 0.3985], ["O", "4e", 0.1235, 0.2248, 0.4519], ["O", "4e", 0.2494, 0.6728, 0.0983], ["O", "4e", 0.3817, 0.24, 0.296], ["O", "4e", 0.3809, 0.6047, 0.7987], ["O", "4e", 0.466, 0.61, 0.3813]], "relaxed_in": "r²SCAN+U (U = 1.7 eV on Mn)", "starting_structure": "a calculated one from the Materials Project"}, "values": {"electron_mass_mₑ": 0.49, "electron_masses_by_direction_mₑ": {"along b": 0.46, "at 18° from [10−1]": 0.47, "at 2° from [101]": 0.55}, "electron_density_of_states_mass_mₑ": 0.48, "effective_density_of_conduction_states_at_300_K_per_cm3": 8.5e+18, "conduction_bottom_at": "Γ", "distance_to_the_next_conduction_band_of_its_spin_eV": 1.22, "hole_mass_mₑ": 8.6, "hole_masses_by_direction_mₑ": {"at 7° from the normal to the bc plane": 6.2, "along b": 8.8, "at 7° from c": 14}, "hole_density_of_states_mass_mₑ": 5.7, "effective_density_of_valence_states_at_300_K_per_cm3": 3.4e+20, "valence_top_at": "zone-boundary point k = (0.5, 0, 0)", "distance_to_the_next_valence_band_of_its_spin_eV": 0.11}, "ground_state": {"method": "r²SCAN+U", "program": "dft", "energy_above_hull_meV_per_atom": 0, "magnetic_order": "antiferromagnetic"}, "notes_on_the_results": {"on_the_method": {"known_error": "We have no test on magnets or on bands as narrow as its holes', whose masses depend strongly on the functional and the U, and whose real carriers often hop as small polarons."}}, "run_times": {"this_property": ["r²SCAN+U single point with band energies, 5 runs (44 atoms, 72 k-points, spin-polarised): from 80 s (bands at 61 k-points) to 4.2 min (bands at 320 k-points) on 16 vCPUs (AMD EPYC), summing to 13 min.", "BoltzTraP2, band interpolation and Boltzmann transport (44 atoms, 8 bands, 390 irreducible k-points): 6 s on 4 vCPUs (AMD EPYC).", "Together these used 3.6 vCPU-hours."]}}